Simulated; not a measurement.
{"formula": "ScFeB4", "space_group": "Pbam", "property": "vacancy", "of": {"defect": "Sc vacancy", "charge": 0}, "method": {"name": "r²SCAN supercell, relaxed in a fixed cell", "program": "dft", "known_error": "In 25 pure metals the vacancy's energy was 0.3 eV from the measured one on average and up to 1.1 eV off; no alloy or metallic compound was checked, and of magnetic compounds only two oxides, whose O vacancies were 0.3 and 0.9 eV too high."}, "notes": ["It is in a supercell of 96 atoms that repeats every 8.6 Å.", "In the compound the chemical potential of Sc is at most its element's, and wherever it is lower, the vacancy costs less by as much."], "values": {"formation_energy_with_its_atom_put_in_its_element_eV": 4.96, "the_same_with_no_atom_moved_eV": 5.18, "element_as": "hcp Sc (space group P6_3/mmc, ferromagnetic in r²SCAN, unlike the real metal; the moments lower that metal by about 40 meV per Sc atom)", "change_of_net_moment_muB": 0.0}, "structure": {"cell": {"a": 5.748, "b": 11.096, "c": 3.22}, "sites": [["Sc", "4g", 0.1286, 0.1499, 0], ["Fe", "4g", 0.1345, 0.4108, 0], ["B", "4h", 0.0226, 0.6932, 0.5], ["B", "4h", 0.1136, 0.5477, 0.5], ["B", "4h", 0.1356, 0.969, 0.5], ["B", "4h", 0.2118, 0.8148, 0.5]], "relaxed_in": "r²SCAN", "starting_structure": "a calculated one from the Materials Project"}, "ground_state": {"method": "r²SCAN", "program": "dft", "energy_above_hull_meV_per_atom": 0, "magnetic_order": "none"}, "notes_on_the_results": {"notes": ["Relaxing moves the nearest atoms: 14 B by 0.04 Å inwards on average; 2 Fe by 0.04 Å outwards.", "A learned potential (PET-OMat) gave DFT its first guess, and found no other low minimum by pushing the atoms around this vacancy."]}, "run_times": {"this_property": ["The learned potential PET-OMat, relaxations of a supercell with a vacancy (95 atoms, 1 defect position): 42 s on 16 vCPUs (AMD EPYC).", "r²SCAN relaxation in a fixed cell, 2 runs (32 k-points, 4 steps): 55 s (95 atoms) and 56 s (96 atoms) on 16 vCPUs (AMD EPYC).", "r²SCAN single point, 5 runs: from 16 s (24 atoms, 768 k-points) to 3.0 min (95 atoms, 192 k-points) on 16 vCPUs (AMD EPYC), summing to 9.5 min.", "r²SCAN single point (24 atoms, 128 k-points): 16 s on 4 vCPUs (AMD EPYC).", "Together these used 3.2 vCPU-hours.", "Its runs, timed or not, include those on the perfect crystal, but not any shared ones behind its element's energy."]}}